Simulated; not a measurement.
{"material": "amorphous SiO₂/largely crystalline HfO₂ with an oxide layer of 75% Sr and 25% Lu", "family": "dipole layers between amorphous silica and largely crystalline hafnia", "design": {"dopant": "Sr", "codopant": "Lu", "share": 25}, "added_cations_1e14_per_cm2": {"Lu": 1.81, "Sr": 5.44}, "method": "Learned potentials made this structure. NEP89 quenched the two films, and PET-MAD relaxed them, and then, with every mass set to 25 u, melted the middle of the stack at 5000 K, held it at 3200 K for 4.5 ps, cooled it to 1400 K in 9 ps and then to 100 K, and relaxed it. r²SCAN at 500 eV (PAW, Γ point, dipole correction) then relaxed it for up to 12 steps, towards 0.12 eV/Å. Atoms tagged 0 stayed where the potentials put them, and those tagged 2 moved as one body. The undoped stacks' and crystalline oxides' values were calculated beforehand in the DFT code, with the same PAW files. A threshold shift is the vacuum step of a blank, which is the same stack with a layer of HfO₂, less this stack's.", "check_against_measurements": "This method missed its check: for six elements, differences between mean shifts were 0.32 V off, where 0.25 was allowed and predicting no change gives 0.44. That supports a large change's direction, and not its size. The other quantities are unchecked. No measured shift was compared for Lu. Measured with Sr alone, in other stacks: the most negative of five caps of unknown dose (Kirsch et al., Applied Physics Letters, 2008), whose shifts were 0.25 to 0.6 V in size (Sivasubramani et al., VLSI Symposium 2007).", "limits": "There is no silicon channel, gate metal or fixed charge, and the layer was put at the interface by hand. The potentials have no explicit long-range electrostatics. PET-MAD's energies favour large dipoles more than r²SCAN's do, so it probably exaggerates differences between layers. The slab's free faces can set its gap. The melt's height is fixed by an assumed volume for each oxide, which the added thickness mostly repeats.", "note": "This is one small glass. Its step scatters from glass to glass by 0.6 to 1.2 V, depending on the layer, so only the mean of many is a prediction. A state's shares are as the DFT code divides it among the atoms, and another division would give other shares.", "zero_of_the_shifts": "The blank only adds HfO₂ to HfO₂, which should shift nothing, yet its vacuum step lies 0.26 ± 0.05 V from that of the stack with no layer, for an unknown cause. So the zero of these shifts is unsure by about that much, and those from the blank were mostly more negative than the measured ones.", "threshold_shift_of_all_cells_V": {"mean": -1.041, "standard_error": 0.085, "cells": 128, "mean_from_the_stack_with_no_layer": -0.776}, "r2SCAN": {"vacuum_step_hafnia_less_silica_eV": -2.025, "slab_gap_eV": 3.742, "highest_filled_state_shares": {"O": 0.94, "Si": 0.04, "Hf": 0.0, "Lu": 0.0, "Sr": 0.02}, "lowest_empty_state_shares": {"O": 0.4, "Si": 0.0, "Hf": 0.6, "Lu": 0.0, "Sr": 0.01}, "threshold_shift_V": 0.408, "largest_force_left_eV_per_angstrom": 0.076, "dopants": {"Lu": {"effective_coordination_number": 5.21, "oxygen_bond_angstrom": 2.198, "share_of_its_oxygens_on_Si": 0.6, "share_of_its_oxygens_on_Hf": 0.6}, "Sr": {"effective_coordination_number": 5.39, "oxygen_bond_angstrom": 2.555, "share_of_its_oxygens_on_Si": 0.57, "share_of_its_oxygens_on_Hf": 0.67}}, "Si_O_Si_bridges": 38, "oxygens_on_one_Si": 20, "O_O_bonds": 0}, "structure_from_the_learned_potentials": {"cell_angstrom": [10.5, 10.5, 29.0], "elements": "O O O O Si O Si O O O O O Si O O Si Si Si O Si Si O O O Si O Si O O Si O O O Si O O O O O Si Si O O Si O O O O O Si Si O O O O O O Si Si O Si O O O Si Si O O Si O O Si O O Hf Hf O O O O O O O O O Hf Hf O Hf O Hf Hf Hf Hf O O Hf O Hf O O O O O O O O Hf Hf O Hf Hf Hf O O O Hf O O O O O O Hf O Hf O O O O O O Hf Hf O O O Hf O O O O Hf Hf O Lu O Lu Sr O O Sr Sr O O Sr O O O Sr Sr", "tags": "10110000110111101011100100001110110111110001000101110100000011100101001011211212112221121211122221221211121222221122222121121111121221211112221211111111111111111", "positions_angstrom": [[6.909, 0.377, 14.796], [8.443, 6.073, 7.897], [4.812, 6.172, 15.327], [5.295, 0.224, 12.004], [9.724, 2.888, 8.378], [2.887, 0.908, 8.083], [4.263, 3.494, 7.05], [10.034, 6.24, 5.887], [0.796, 8.966, 10.249], [4.54, 4.736, 13.036], [4.219, 4.968, 6.384], [9.209, 6.271, 10.617], [3.54, 1.789, 9.347], [2.551, 1.071, 16.513], [4.336, 7.344, 12.754], [7.697, 0.242, 5.908], [4.665, 4.647, 14.655], [8.454, 5.959, 6.264], [9.237, 3.446, 11.743], [5.102, 6.04, 12.179], [6.146, 7.015, 15.992], [3.634, 6.554, 8.245], [2.22, 6.694, 6.081], [4.158, 9.603, 14.952], [1.938, 1.7, 6.996], [7.77, 4.581, 5.674], [6.352, 8.117, 6.168], [4.83, 7.526, 6.023], [7.021, 1.915, 11.034], [6.022, 0.677, 10.655], [7.642, 4.21, 9.782], [3.028, 2.708, 6.294], [8.92, 8.826, 9.057], [8.755, 5.398, 9.384], [8.655, 2.882, 7.191], [9.193, 1.989, 9.605], [0.833, 3.555, 13.638], [4.658, 5.88, 10.599], [2.721, 2.039, 10.708], [8.237, 2.899, 10.63], [7.491, 9.409, 8.551], [9.236, 10.458, 5.464], [0.541, 7.594, 7.982], [1.974, 8.105, 10.985], [6.641, 9.567, 5.436], [3.904, 3.24, 8.643], [10.012, 4.357, 9.013], [6.808, 9.883, 9.972], [6.643, 8.289, 7.75], [3.555, 6.756, 9.823], [8.39, 0.417, 14.219], [3.431, 8.353, 10.248], [7.672, 0.173, 7.542], [1.798, 8.401, 12.562], [0.144, 10.117, 7.749], [0.609, 8.67, 5.581], [5.844, 3.1, 6.88], [0.024, 8.908, 8.83], [0.727, 7.261, 6.381], [7.322, 1.73, 5.356], [6.082, 2.91, 16.399], [3.417, 3.756, 15.144], [2.048, 6.464, 10.557], [1.306, 0.767, 5.824], [0.179, 10.134, 6.119], [0.081, 2.194, 14.089], [0.671, 2.4, 7.797], [0.97, 0.811, 13.819], [3.73, 6.478, 6.648], [7.495, 7.1, 5.622], [4.982, 1.097, 9.521], [7.357, 3.101, 6.262], [9.893, 8.909, 19.987], [5.173, 3.512, 17.672], [7.37, 7.143, 23.216], [0.814, 3.42, 19.387], [0.321, 2.324, 15.732], [8.518, 1.893, 23.644], [2.119, 1.662, 19.318], [8.844, 3.644, 21.831], [9.748, 3.39, 18.158], [1.953, 8.825, 19.51], [3.268, 5.389, 23.642], [0.87, 3.64, 21.638], [0.831, 8.892, 23.597], [0.959, 10.498, 19.598], [3.628, 1.929, 17.894], [8.519, 8.891, 23.644], [6.046, 3.836, 19.562], [6.118, 3.645, 21.631], [0.841, 0.28, 16.057], [5.675, 9.954, 16.143], [0.48, 7.269, 19.362], [7.37, 3.643, 23.218], [3.274, 8.896, 23.64], [6.077, 8.894, 23.585], [4.71, 8.895, 22.111], [7.315, 10.468, 18.011], [9.961, 8.893, 22.122], [3.273, 1.893, 23.64], [5.216, 1.573, 16.195], [3.589, 3.643, 21.823], [2.046, 3.709, 17.725], [9.466, 6.917, 17.862], [10.404, 0.288, 17.85], [3.594, 7.144, 21.831], [8.985, 1.928, 13.916], [4.709, 1.895, 22.11], [7.373, 0.142, 23.217], [0.829, 1.894, 23.599], [9.961, 1.894, 22.123], [2.123, 3.642, 23.221], [5.922, 0.28, 19.48], [1.276, 8.864, 15.414], [8.842, 7.146, 21.826], [6.073, 5.394, 23.588], [2.123, 7.143, 23.222], [6.12, 7.142, 21.629], [0.872, 7.146, 21.637], [4.774, 1.993, 19.874], [3.593, 0.146, 21.824], [1.576, 6.957, 17.76], [4.552, 0.074, 18.019], [2.128, 0.143, 23.222], [6.562, 8.249, 15.056], [8.677, 1.578, 18.298], [7.317, 2.023, 19.618], [10.093, 1.758, 19.988], [5.3, 8.946, 20.032], [0.825, 5.397, 23.589], [1.918, 6.095, 15.186], [8.515, 5.396, 23.64], [4.707, 5.393, 22.113], [1.513, 4.114, 15.762], [6.077, 1.896, 23.584], [7.526, 5.092, 19.098], [0.12, 5.327, 19.923], [8.666, 5.02, 17.443], [9.816, 7.315, 14.329], [8.846, 0.143, 21.831], [0.872, 0.142, 21.642], [6.121, 0.142, 21.631], [0.334, 7.036, 16.056], [9.957, 5.396, 22.116], [8.609, 9.984, 12.903], [3.128, 7.827, 14.368], [6.009, 3.823, 15.059], [10.447, 9.108, 13.52], [1.079, 3.929, 11.013], [5.616, 7.869, 17.288], [7.271, 5.913, 16.314], [7.36, 7.584, 19.472], [6.508, 8.74, 12.631], [10.2, 5.068, 16.053], [6.652, 6.25, 12.399], [3.824, 7.368, 18.868], [9.464, 10.259, 15.275], [7.627, 2.897, 16.93], [4.8, 5.302, 19.994], [3.596, 1.245, 13.282], [8.788, 5.495, 12.923]]}, "structure_after_r2SCAN": {"cell_angstrom": [10.5, 10.5, 29.0], "elements": "O O O O Si O Si O O O O O Si O O Si Si Si O Si Si O O O Si O Si O O Si O O O Si O O O O O Si Si O O Si O O O O O Si Si O O O O O O Si Si O Si O O O Si Si O O Si O O Si O O Hf Hf O O O O O O O O O Hf Hf O Hf O Hf Hf Hf Hf O O Hf O Hf O O O O O O O O Hf Hf O Hf Hf Hf O O O Hf O O O O O O Hf O Hf O O O O O O Hf Hf O O O Hf O O O O Hf Hf O Lu O Lu Sr O O Sr Sr O O Sr O O O Sr Sr", "tags": "10110000110111101011100100001110110111110001000101110100000011100101001011211212112221121211122221221211121222221122222121121111121221211112221211111111111111111", "positions_angstrom": [[6.858, 0.195, 14.553], [8.443, 6.073, 7.897], [4.752, 5.995, 15.153], [5.28, 0.168, 11.974], [9.724, 2.888, 8.378], [2.887, 0.908, 8.083], [4.263, 3.494, 7.05], [10.034, 6.24, 5.887], [0.803, 8.954, 10.249], [4.393, 4.62, 12.851], [4.219, 4.968, 6.384], [9.147, 6.272, 10.62], [3.555, 1.781, 9.335], [2.492, 0.988, 16.095], [4.314, 7.236, 12.617], [7.697, 0.242, 5.908], [4.588, 4.485, 14.454], [8.454, 5.959, 6.264], [9.281, 3.389, 11.686], [5.07, 5.914, 12.079], [6.125, 6.814, 15.753], [3.634, 6.554, 8.245], [2.22, 6.694, 6.081], [4.114, 9.403, 14.837], [1.938, 1.7, 6.996], [7.77, 4.581, 5.674], [6.352, 8.117, 6.168], [4.83, 7.526, 6.023], [7.03, 1.882, 11.036], [6.014, 0.661, 10.649], [7.646, 4.175, 9.772], [3.028, 2.708, 6.294], [8.923, 8.83, 9.067], [8.74, 5.386, 9.381], [8.655, 2.882, 7.191], [9.185, 1.954, 9.568], [0.837, 3.381, 13.471], [4.71, 5.83, 10.482], [2.725, 2.007, 10.686], [8.242, 2.854, 10.6], [7.491, 9.409, 8.551], [9.236, 10.458, 5.464], [0.541, 7.594, 7.982], [2.011, 8.088, 10.924], [6.641, 9.567, 5.436], [3.904, 3.24, 8.643], [10.012, 4.357, 9.013], [6.788, 9.859, 9.96], [6.643, 8.289, 7.75], [3.584, 6.741, 9.801], [8.324, 0.28, 13.958], [3.463, 8.346, 10.2], [7.672, 0.173, 7.542], [1.844, 8.362, 12.496], [0.144, 10.117, 7.749], [0.609, 8.67, 5.581], [5.844, 3.1, 6.88], [0.024, 8.908, 8.83], [0.727, 7.261, 6.381], [7.322, 1.73, 5.356], [6.023, 2.711, 16.099], [3.366, 3.583, 14.979], [2.08, 6.449, 10.523], [1.306, 0.767, 5.824], [0.179, 10.134, 6.119], [0.004, 2.042, 13.864], [0.671, 2.4, 7.797], [0.88, 0.656, 13.586], [3.73, 6.478, 6.648], [7.495, 7.1, 5.622], [5.004, 1.108, 9.498], [7.357, 3.101, 6.262], [9.803, 8.712, 19.695], [5.117, 3.316, 17.371], [7.282, 6.938, 22.919], [0.726, 3.207, 19.098], [0.193, 2.16, 15.513], [8.43, 1.688, 23.347], [2.025, 1.422, 18.966], [8.756, 3.439, 21.534], [9.667, 3.184, 17.874], [1.862, 8.624, 19.216], [3.179, 5.184, 23.345], [0.782, 3.435, 21.341], [0.743, 8.687, 23.3], [0.864, 10.285, 19.307], [3.529, 1.761, 17.549], [8.431, 8.686, 23.347], [5.958, 3.634, 19.267], [6.03, 3.44, 21.334], [0.76, 0.117, 15.8], [5.689, 9.759, 15.934], [0.394, 7.061, 19.083], [7.282, 3.438, 22.921], [3.185, 8.691, 23.344], [5.989, 8.689, 23.288], [4.621, 8.69, 21.814], [7.199, 10.254, 17.715], [9.873, 8.688, 21.825], [3.184, 1.688, 23.343], [5.149, 1.382, 15.88], [3.501, 3.438, 21.526], [1.972, 3.526, 17.483], [9.388, 6.735, 17.591], [10.308, 0.086, 17.57], [3.506, 6.938, 21.534], [8.903, 1.797, 13.693], [4.621, 1.69, 21.814], [7.285, -0.063, 22.92], [0.74, 1.689, 23.302], [9.873, 1.689, 21.826], [2.035, 3.436, 22.924], [5.801, 0.093, 19.182], [1.215, 8.705, 15.23], [8.754, 6.941, 21.529], [5.984, 5.189, 23.291], [2.035, 6.938, 22.925], [6.032, 6.936, 21.332], [0.784, 6.941, 21.34], [4.677, 1.812, 19.586], [3.504, -0.059, 21.527], [1.508, 6.72, 17.511], [4.45, -0.094, 17.716], [2.039, -0.062, 22.926], [6.538, 8.068, 14.845], [8.592, 1.382, 17.996], [7.225, 1.823, 19.305], [10.003, 1.55, 19.698], [5.183, 8.759, 19.735], [0.737, 5.192, 23.292], [1.841, 5.922, 14.943], [8.427, 5.191, 23.344], [4.618, 5.188, 21.816], [1.434, 3.944, 15.507], [5.989, 1.691, 23.288], [7.429, 4.9, 18.799], [0.015, 5.114, 19.628], [8.61, 4.83, 17.177], [9.774, 7.206, 14.094], [8.757, -0.062, 21.534], [0.783, -0.063, 21.345], [6.032, -0.063, 21.334], [0.26, 6.88, 15.806], [9.869, 5.191, 21.82], [8.552, 9.873, 12.632], [3.077, 7.666, 14.227], [5.942, 3.644, 14.771], [10.384, 8.99, 13.244], [1.154, 3.871, 10.946], [5.643, 7.621, 17.094], [7.256, 5.692, 15.982], [7.281, 7.413, 19.164], [6.476, 8.601, 12.409], [10.115, 4.905, 15.768], [6.603, 6.072, 12.389], [3.748, 7.151, 18.574], [9.399, 10.111, 15.01], [7.564, 2.675, 16.622], [4.699, 5.085, 19.701], [3.599, 1.081, 13.381], [8.721, 5.342, 12.92]]}, "run_times": ["melt and quench of 2 cells with the learned potential PET-MAD, 64 runs (161 atoms): 2,335 to 5,266 s each on 4 vCPUs (AMD EPYC, Intel Xeon).", "r²SCAN relaxation, 128 runs (161 atoms): 110 to 1,275 s each on 16 vCPUs (AMD EPYC, Intel Xeon).", "HSE06 single point, 4 runs (161 atoms): 382 to 676 s each on 16 vCPUs (AMD EPYC)."]}